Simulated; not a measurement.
{"what": "One Ar atom of 25 eV hits TiN(111), with a full layer of F in the places of the next N, along the normal, as an ion from a plasma would", "aimed_at": "a point 0.1 Å from the highest Ti atom", "series": "Other records change one of the energy, the projectile, the angle, the aim and the surface.", "method": "Born–Oppenheimer dynamics on r²SCAN forces from plane-wave PAW DFT in VASP, at a cutoff of 400 eV, with the PAW files Ti_sv_GW, N_GW_new, F_GW_new, O_GW_new and Ar_GW, the Γ point, Gaussian smearing of 0.2 eV and no dipole correction. Our script moved the atoms by velocity Verlet, with a varying time step. The slab was relaxed in r²SCAN, to forces of 0.03 eV/Å, and starts at rest, with no thermal or zero-point motion. The Ar arrives as a neutral atom with 25 eV far from the surface, and stands for an ion that has been neutralised on its way in. The atoms at the slab's back are on weak springs, with friction and a mass of at least 16 daltons, so that they take up the shock as a deep solid would. Atoms over 5.1 Å to the side of the first contact have a weaker friction, which takes up what would have spread sideways, unless the projectile has touched them or they're off their sites. Spin-polarised states are tried as atoms come loose. If a trial's state is lower, and the atom or group that gains the moment is loose, that gets the difference back as motion, having been pulled back by too high a state. Otherwise the difference is lost. Whatever comes clear of the slab is taken out of the cell, and its energy is corrected for the rest of its way by calculating it and the slab apart. The run ends 60 fs after the last atom had 1 eV or was on its way out, or at a limit of time or steps. It goes on for up to 510 fs after the hardest collision while a halogen, or a projectile heavier than He, is driven in and most of the energy is potential, since it may then rebound. If a bond has changed, an atom other than H is over 2 Å from its place, or the slab has gained or lost an atom, it's then relaxed with its back held, which is a sudden quench. But this flight was stopped early, at 162 fs, and wasn't relaxed, so its greatest and closest values are those up to then. Any fall to another spin state that VASP made by itself, between trials, counts in the total's error.", "surface": "The slab was cut from the bulk crystal, with 7 atomic layers, of which 4 are Ti. The lowest 3 are held at the bulk's places. A held layer of O covers its back. The full, ordered layer is an idealised ending. For this impact it was repeated sideways, to 1.75 times the area. The cell is Ti₈₄N₆₃O₂₁F₂₁, over 162 Å², and 9.4 Å thick. Here only 63 atoms count as its back, and the rest are free.", "known_errors": "This is one trajectory, and no yield or mean. The first collision changes smoothly with the aim and the energy, but what leaves and what damage stays can change wholly with a shift of a few tenths of an Å, as a real surface's vibrations would bring. The surface is undamaged, where one under a plasma is soon disordered. The electrons stay in their ground state, so an ion's neutralisation energy and any heating of the electrons are left out. Along the part of its path that lies no more than 1 Å outside the slab, Lindhard and Scharff's formula puts the projectile's loss to them at 0.6 eV (2% of its energy), which is only a rough guide for so slow an atom. The usual cells' sizes and frictions were tested with the learned potential NEP89 and a ZBL repulsion, on 780 impacts of Ar at 25 to 75 eV on 13 surfaces, against cells of about 800 to 1,500 atoms, which for the amorphous ones were wider but no deeper. The projectile's fate was the same in 97%, and the energy that it kept differed by a mean 0.4% of the impact's. Where either cell lost an atom off its top, both lost as many in about 70%. The counts of broken bonds differed by 28% of their mean. This sort of impact hasn't been checked against measurements.", "doubts": ["Some of these results are doubtful; see the notes after them."], "depths": "Depths count down from the host's top, which is the highest atom of its own elements in the slab at rest, outside any loose molecule, and are negative above that. Bonds are judged by distance.", "first_atoms_near_the_line_of_flight_in_r²SCAN": [{"atom": "F", "depth_Å": -1.24, "off_the_line_by_Å": 1.64, "bonded_to": "3 Ti", "its_shortest_bond_Å": 2.13, "Bader_charge_e": -0.79}, {"atom": "F", "depth_Å": -1.24, "off_the_line_by_Å": 1.75, "bonded_to": "3 Ti", "its_shortest_bond_Å": 2.12, "Bader_charge_e": -0.79}, {"atom": "F", "depth_Å": -1.24, "off_the_line_by_Å": 1.8, "bonded_to": "3 Ti", "its_shortest_bond_Å": 2.12, "Bader_charge_e": -0.8}, {"atom": "Ti", "depth_Å": 0.0, "off_the_line_by_Å": 0.1, "bonded_to": "3 N and 3 F", "its_shortest_bond_Å": 2.06, "Bader_charge_e": 1.77}], "outcome_in_r²SCAN": "The Ar hasn't left by the end, when it's 3.9 Å above the host's top, with 0.9 eV of kinetic energy. It's going up, with 0.9 eV along the normal. Nothing leaves within 162 fs. The computing time ran out before the impact was over, so the slab wasn't relaxed.", "the_trajectory_in_r²SCAN": {"fs": 162, "steps": 75, "the_projectile's_greatest_depth_Å": -1.42, "its_closest_approaches_Å": {"F": 1.92, "N": 3.05, "Ti": 1.62}, "greatest_kinetic_energy_of_one_of_the_slab's_atoms_eV": {"Ti": {"in_the_trajectory": 10.5, "from_a_head-on_collision_of_two_free_atoms": 24.8}, "N": {"in_the_trajectory": 1.88, "from_a_head-on_collision_of_two_free_atoms": 19.22}, "F": {"in_the_trajectory": 2.19, "from_a_head-on_collision_of_two_free_atoms": 21.84}}, "where_the_energy_is_at_the_end_eV": {"the_motion_of_all_that_left": 0.0, "the_motion_of_all_that_stayed": 15.62, "potential_energy": 5.83, "taken_up_by_friction": 2.97, "lost_in_changes_of_electronic_state": 0.08, "lost_by_the_total's_error": 0.5}, "some_steps": {"columns": ["fs", "the projectile's depth, Å", "its kinetic energy, eV", "its nearest atom, Å", "the slab's kinetic energy, eV", "the potential energy, eV"], "rows": [[1.2, -4.27, 24.91, "F 3.44", 0.0, 0.08], [7.1, -3.62, 24.81, "F 2.88", 0.0, 0.15], [13.0, -2.97, 23.89, "F 2.38", 0.02, 0.93], [19.1, -2.34, 20.13, "F 2.02", 0.36, 4.35], [26.9, -1.67, 8.93, "Ti 1.72", 4.02, 11.87], [30.0, -1.51, 3.3, "Ti 1.62", 7.42, 14.15], [58.5, -1.8, 0.79, "F 3.04", 9.55, 14.43], [89.3, -2.41, 0.85, "F 3.22", 5.29, 18.19], [120.2, -3.04, 0.85, "F 3.28", 8.22, 14.25], [151.1, -3.67, 0.89, "F 3.10", 13.04, 8.03]]}}, "the_hardest_collision": {"about": "The step with the greatest force on the projectile, before anything had left. Its potential energy counts from the slab at rest and the projectile far away, and is a single point in each method on r²SCAN's structures. ", "fs": 30.0, "depth_Å": -1.51, "nearest_atom": "Ti", "distance_Å": 1.62, "r²SCAN_force_eV_per_Å": 38.5, "the_projectile's_kinetic_energy_eV": 3.3, "potential_energy_eV": {"r²SCAN": 14.14, "r²SCAN+rVV10": 13.91, "PBEsol": 13.22, "RPBE": 15.1}, "the_methods'_spread": "1.88 eV, which is 8% of the impact's energy"}, "starting_structure": {"about": "36 atoms at and beneath the first contact, relaxed in r²SCAN. All places are in Cartesian Å, with x and y from the aim, and z from the host's top. The line of flight crosses x = y = 0 at z = 0.00.", "cell": [[12.934, 4.481, 0.0], [-10.347, 8.961, 0.0], [0.0, 0.0, 23.4]], "atoms": ["F 1.64 -0.03 1.24", "F -0.96 1.47 1.24", "F -0.95 -1.52 1.24", "F 1.63 2.96 1.24", "F 1.63 -3.01 1.24", "F -3.54 -0.03 1.24", "F 4.22 1.47 1.24", "F 4.21 -1.52 1.24", "Ti -0.09 -0.03 0.00", "Ti -0.09 2.95 0.00", "Ti -2.69 1.46 0.00", "Ti 2.49 1.46 -0.01", "Ti 2.49 -1.52 -0.01", "Ti -0.09 -3.01 -0.01", "Ti -2.68 -1.52 -0.01", "N -1.82 -0.03 -1.13", "N -1.82 -3.02 -1.13", "N 3.35 2.96 -1.13", "N 3.36 -3.02 -1.13", "N 0.76 4.45 -1.13", "N 0.76 -4.51 -1.13", "N 0.77 1.46 -1.14", "N 0.77 -1.53 -1.14", "N 3.35 -0.03 -1.14", "N -1.82 2.95 -1.14", "Ti 1.63 -0.03 -2.35", "Ti -0.95 -1.52 -2.35", "Ti 1.63 -3.02 -2.35", "Ti -3.54 -0.02 -2.35", "Ti -0.96 1.47 -2.36", "Ti 1.63 2.96 -2.36", "N -0.10 -0.03 -3.59", "N 2.49 1.46 -3.59", "N 2.49 -1.52 -3.59", "N -0.10 2.96 -3.59", "N -0.09 -3.02 -3.59"]}, "notes_on_the_results": {"doubts": ["The run reached its limit of computing time at 162 fs, while an atom was still fast or loose or might rebound, so more might yet have happened."]}, "run_times": ["r²SCAN relaxation in VASP (189 atoms): 15,420 s on 32 vCPUs (AMD EPYC).", "single points of a free atom or molecule in VASP, in several spin states (r²SCAN) (1 atoms): 32 s on 16 vCPUs (AMD EPYC).", "a leg of a r²SCAN trajectory in VASP, 6 runs (190 atoms): 13,587 to 45,678 s each on 32 vCPUs (AMD EPYC, Intel Xeon).", "single points in VASP (r²SCAN, r²SCAN+rVV10, PBEsol, RPBE), 2 runs (189 to 190 atoms): 13,145 to 13,229 s each on 32 vCPUs (AMD EPYC, Intel Xeon).", "single points of a free atom or molecule in VASP, in several spin states (r²SCAN, r²SCAN+rVV10, PBEsol, RPBE) (1 atoms): 54 s on 16 vCPUs (AMD EPYC).", "r²SCAN single point in VASP, with Bader's charges by critic2 (189 atoms): 7,810 s on 32 vCPUs (AMD EPYC)."]}